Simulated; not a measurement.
{"material": "AlN with Zn on 12.5% of the cation sites and Zr on 12.5% of the cation sites, stress-free", "series": ["AlN with 6 X on cation sites and 6 Zr on cation sites, in a cell of 48 formula units, stress-free: the element X changes", "AlN with 6 Zn on cation sites and 6 X on cation sites, in a cell of 48 formula units, stress-free: the element X changes", "AlN with n Zn on cation sites and n Zr on cation sites, in a cell of 48 formula units, stress-free: the number n changes"], "method": "Plane-wave PAW DFT in our DFT code, with static nuclei, in a neutral periodic cell of 48 formula units, Al36Zn6Zr6N48. Structures were searched with the learned potential PET-MAD, which also proposed the steps, and relaxed on r²SCAN+rVV10's forces at the k-point (¼, ¼, ¼). Values in r²SCAN, PBEsol and LDA are each relaxed again in that functional, on its own lattice, and HSE06's are single points on the r²SCAN+rVV10 structures. Energies, gaps and charges are taken on four k-points that include Γ, after a search for lower electronic states, which also tries spin in the main method, and in the others if the gap is narrow. A gap is between the last filled and the first empty level there, a defect's included. The smooth cutoff is centred at 570 eV, or 510 eV in HSE06. The cell's size and c/a are free, and it keeps its hexagonal shape. The cations are in one fixed quasi-random arrangement. Coordinations are Hoppe's effective ones, with their weighted bond lengths. The dopants' and vacancies' sites aren't searched again in the reversed state, so it can differ in energy. Uniform reversal is a climbing elastic band on which the columns of atoms along c are held in step. The atoms are otherwise free. A barrier is its top over the starting state. That top wasn't tested for a second unstable direction, so a lower way may lie beside it. The polarisation is half the charge that a reversal moves along c, by Berry phases. Those phases, and the images' and the reversed state's energies, are at (¼, ¼, ¼). The steepest slope is the field along c at which the band's own path would run downhill throughout. Nothing is relaxed in a field, so it only estimates the intrinsic coercive field. Real films switch by nuclei and moving walls, at lower fields. The free path holds no atoms, and its barrier depends on the cell's size. It was searched with PET-MAD, on which its way between the saddles rests. The other methods have only the saddle that is highest in the main one.", "known_errors": ["The checks against measurements give mean differences, for r²SCAN+rVV10 unless another method is named. Our marks were set beforehand. A value's is in brackets, and changes between compositions or stresses have to be within 50% of their size, with 80% going the right way.", "The polarisation, against the remanent one of AlScN, AlBN, AlYN, AlGdN, GaScN and ZnMgO films: 7% off on 15 values (mark 10%); the changes are 37% off; 6 of 6 go the right way. This met our marks.", "The steepest slope of a uniform reversal's energy against its polarisation, in stress-free cells, against alloy films' coercive fields: 4.0 times as large on 9 values (mark 50%). This missed our marks. In clamped AlScN it's 6 times. Films switch by nuclei and moving walls.", "That slope's relative changes, against those of coercive fields: the changes are 39% off; 12 of 14 go the right way. This met our marks.", "Barriers have no measured values. Other dopants weren't checked, nor the effects of vacancies.", "VASP's r²SCAN+rVV10 differs by 1% on 6 barriers (of 228 meV per formula unit on average).", "In undoped crystals, on 24 barriers (of 409 meV per formula unit on average), the differences from the RPA are 3% for r²SCAN+rVV10, 4% for r²SCAN, 8% for PBEsol, 4% for LDA and 2% for HSE06.", "The free path is searched twice, the second time harder, and the lower sound one is kept. ", "Our DFT code warns that the Berry phases' mesh is coarse, but 2×2×4 k-points changed 7 polarisations by 0.2% at most.", "Another quasi-random arrangement of the dopants changed 12 uniform barriers by 4% on average, and 19 meV per formula unit at most."], "starting_state": {"r²SCAN+rVV10": {"a_A": 3.198, "c_A": 5.02, "c_over_a": 1.57, "mean_u": 0.3883, "least_and_most_buckling_of_a_column_A": [0.28, 0.66], "volume_per_cation_site_A3": 22.23, "by_element": {"Al": {"coordination": 3.9, "bond_A": 1.897, "bader_charge_e": 2.5}, "Zr": {"coordination": 4.0, "bond_A": 2.061, "bader_charge_e": 2.3}, "Zn": {"coordination": 3.9, "bond_A": 2.032, "bader_charge_e": 1.09}, "N": {"coordination": 3.8, "bond_A": 1.924, "bader_charge_e": -2.29}}}, "gap_eV": {"r²SCAN+rVV10": 2.03, "HSE06": 2.86}}, "uniform_reversal": {"by the layered hexagonal structure": {"motion": "Each buckled layer flattens, and buckles the other way.", "barrier_meV_per_formula_unit": {"r²SCAN+rVV10": 170.4, "r²SCAN": 179.7, "PBEsol": 137.3, "LDA": 136.5, "HSE06": 165.5}, "polarisation_uC_per_cm2": {"r²SCAN+rVV10": 120.6, "r²SCAN": 120.6, "PBEsol": 119.5, "LDA": 120.8}, "steepest_slope_as_a_field_there_and_back_MV_per_cm": {"r²SCAN+rVV10": [21.7, 22.0], "r²SCAN": [22.7, 22.9], "PBEsol": [18.2, 18.5], "LDA": [18.6, 18.9]}, "reversed_state's_energy_meV_per_formula_unit": {"r²SCAN+rVV10": -8.1, "r²SCAN": -7.9, "PBEsol": -7.6, "LDA": -8.0}, "r²SCAN+rVV10": {"anions'_mean_travel_against_the_cations_A": 1.125, "effective_charge_of_an_anion_over_that_travel_e": -2.98, "images": {"charge_switched_uC_per_cm2": [0.0, 8.3, 19.2, 34.1, 54.4, 81.6, 110.3, 154.2, 184.6, 207.1, 222.5, 233.1, 241.2], "energy_meV_per_formula_unit": [0.0, 11.2, 42.0, 85.4, 130.9, 162.8, 170.5, 161.4, 128.7, 79.5, 34.0, 3.6, -8.1], "largest_force_left_eV_per_A": 0.08}}, "top": {"r²SCAN+rVV10": {"a_A": 3.362, "c_A": 4.323, "c_over_a": 1.286, "mean_u": 0.4913, "least_and_most_buckling_of_a_column_A": [0.0, 0.07], "volume_per_cation_site_A3": 21.16, "by_element": {"Al": {"coordination": 4.3, "bond_A": 1.947, "bader_charge_e": 2.52}, "Zr": {"coordination": 4.7, "bond_A": 2.093, "bader_charge_e": 2.31}, "Zn": {"coordination": 4.6, "bond_A": 2.083, "bader_charge_e": 1.14}, "N": {"coordination": 4.3, "bond_A": 1.975, "bader_charge_e": -2.32}}}, "gap_eV": {"r²SCAN+rVV10": 1.27, "HSE06": 2.11}}}}, "lowest_free_path_found": {"search": "PET-MAD relaxed 10 paths, towards 1 reversed state. The one that was kept, by its r²SCAN+rVV10 top, began as the route by the layered hexagonal structure, taken as a moving front. It has 17 high summits in PET-MAD, of which r²SCAN+rVV10 refined 1.", "barrier_meV_per_formula_unit": {"r²SCAN+rVV10": 72.8, "r²SCAN": 70.5, "PBEsol": 70.2, "LDA": 72.5, "HSE06": 69.9}, "r²SCAN+rVV10": {"barrier_eV_per_cell": 3.49, "barrier_over_the_lowest_uniform_one": 0.43, "columns_at_the_top": {"under a fifth of the way": 7, "on their way": 2, "over four fifths of the way": 15}}, "top": {"r²SCAN+rVV10": {"a_A": 3.214, "c_A": 5.025, "c_over_a": 1.563, "mean_u": 0.5395, "least_and_most_buckling_of_a_column_A": [-0.64, 0.65], "volume_per_cation_site_A3": 22.48, "by_element": {"Al": {"coordination": 3.9, "bond_A": 1.892, "bader_charge_e": 2.5}, "Zr": {"coordination": 4.0, "bond_A": 2.073, "bader_charge_e": 2.31}, "Zn": {"coordination": 3.8, "bond_A": 2.025, "bader_charge_e": 1.08}, "N": {"coordination": 3.8, "bond_A": 1.92, "bader_charge_e": -2.3}}}, "gap_eV": {"r²SCAN+rVV10": 1.91, "HSE06": 2.76}}}, "changes": {"from": "AlN, stress-free", "the barrier to uniform reversal by the layered hexagonal structure, in meV per formula unit": {"r²SCAN+rVV10": -55.8, "r²SCAN": -55.1, "PBEsol": -57.2, "LDA": -57.6, "HSE06": -58.1, "methods_agree_on_the_sign": "yes"}, "the barrier on the lowest free path found, in meV per formula unit": {"r²SCAN+rVV10": -22.2, "r²SCAN": -20.9, "PBEsol": -22.3, "LDA": -23.5, "HSE06": -22.1, "methods_agree_on_the_sign": "yes"}, "the polarisation that reverses by the layered hexagonal structure, in μC/cm²": {"r²SCAN+rVV10": -14.4, "r²SCAN": -14.1, "PBEsol": -14.3, "LDA": -15.2, "methods_agree_on_the_sign": "yes"}}, "r²SCAN+rVV10_structure_at_the_top_by_the_layered_hexagonal_structure": {"cell_A": [[10.085, 0.0, 0.0], [0.0, 11.645, 0.0], [0.0, 0.0, 8.646]], "fractional_positions": {"Al": "0.9967 0.0045 0.9724; 0.1578 0.2480 0.9733; 0.9998 0.1636 0.2264; 0.1632 0.4120 0.2148; 0.9940 0.0009 0.4751; 0.1611 0.2491 0.4776; 0.9993 0.1655 0.7221; 0.1586 0.4110 0.7380; 0.9986 0.5014 0.9648; 0.0007 0.6698 0.2333; 0.1660 0.9274 0.2421; 0.9983 0.4998 0.4849; 0.1602 0.7558 0.4817; 0.9947 0.6653 0.7141; 0.1648 0.9264 0.7043; 0.3272 0.1678 0.2295; 0.5021 0.4082 0.2238; 0.5041 0.2451 0.4768; 0.3337 0.4958 0.9698; 0.5045 0.7542 0.9510; 0.4982 0.9269 0.2228; 0.5033 0.7577 0.4983; 0.5013 0.9234 0.7270; 0.8356 0.2436 0.9614; 0.6694 0.1586 0.2304; 0.6696 0.9949 0.4726; 0.8335 0.2442 0.4859; 0.6714 0.1585 0.7165; 0.8361 0.4131 0.7259; 0.6671 0.5021 0.9539; 0.8356 0.7533 0.9619; 0.8371 0.9218 0.2211; 0.6704 0.4987 0.4954; 0.8366 0.7557 0.4856; 0.6723 0.6695 0.7242; 0.8340 0.9209 0.7267", "Zr": "0.1614 0.7590 0.9573; 0.4996 0.2455 0.9636; 0.3344 0.6684 0.2230; 0.3336 0.4906 0.4922; 0.8357 0.4107 0.2220; 0.6703 0.6721 0.2243", "Zn": "0.3317 0.0021 0.9727; 0.3402 0.0071 0.4766; 0.3260 0.1613 0.7198; 0.5058 0.4105 0.7271; 0.3336 0.6679 0.7237; 0.6700 0.9931 0.9759", "N": "0.9998 0.0036 0.2210; 0.1540 0.2524 0.2185; 0.9972 0.1657 0.4716; 0.1516 0.4131 0.4687; 0.9970 0.0038 0.7170; 0.1530 0.2537 0.7226; 0.9961 0.1666 0.9675; 0.1611 0.4182 0.9733; 0.0087 0.5081 0.2183; 0.1574 0.7579 0.2259; 0.9974 0.6638 0.4728; 0.1505 0.9143 0.4704; 0.9986 0.5002 0.7219; 0.1529 0.7551 0.7108; 0.9879 0.6613 0.9658; 0.1541 0.9262 0.9666; 0.3306 0.0025 0.2272; 0.5084 0.2453 0.2244; 0.3304 0.1894 0.4525; 0.5167 0.4125 0.4584; 0.3323 0.9906 0.7144; 0.5100 0.2407 0.7111; 0.3186 0.1751 0.9888; 0.5034 0.4265 0.9821; 0.3322 0.4866 0.2147; 0.5017 0.7631 0.2182; 0.3338 0.6736 0.4721; 0.5114 0.9118 0.4693; 0.3234 0.4899 0.7314; 0.5122 0.7531 0.7217; 0.3436 0.6627 0.9739; 0.5002 0.9103 0.9699; 0.6704 0.9979 0.2345; 0.8338 0.2377 0.2197; 0.6720 0.1645 0.4700; 0.8346 0.4153 0.4781; 0.6710 0.9981 0.7052; 0.8340 0.2493 0.7181; 0.6798 0.1639 0.9671; 0.8345 0.4138 0.9627; 0.6598 0.4962 0.2165; 0.8463 0.7570 0.2208; 0.6697 0.6653 0.4784; 0.8366 0.9147 0.4695; 0.6790 0.5050 0.7235; 0.8351 0.7519 0.7172; 0.6712 0.6680 0.9627; 0.8457 0.9111 0.9684"}}, "run_times": ["one route's r²SCAN+rVV10 relaxations and elastic bands in our DFT code, with starts and steps from PET-MAD (96 atoms): 718 s on 8 vCPUs (Intel Xeon).", "a search for paths with PET-MAD, and its r²SCAN+rVV10 saddles in our DFT code, 2 runs (96 atoms): 1,774 to 5,068 s each on 16 vCPUs (Intel Xeon 6975P-C).", "r²SCAN+rVV10 single points in our DFT code, with a search for lower electronic states and Bader charges (96 atoms): 446 s on 16 vCPUs (Intel Xeon).", "the phases, bands and saddle relaxed again in r²SCAN, in our DFT code, with steps from PET-MAD (96 atoms): 794 s on 8 vCPUs (Intel Xeon).", "r²SCAN single points in our DFT code, with a search for lower electronic states (96 atoms): 305 s on 16 vCPUs (Intel Xeon Platinum 8375C).", "the phases, bands and saddle relaxed again in PBEsol, in our DFT code, with steps from PET-MAD (96 atoms): 445 s on 8 vCPUs (AMD EPYC).", "PBEsol single points in our DFT code, with a search for lower electronic states (96 atoms): 51 s on 16 vCPUs (Intel Xeon 6975P-C).", "the phases, bands and saddle relaxed again in LDA, in our DFT code, with steps from PET-MAD (96 atoms): 676 s on 8 vCPUs (Intel Xeon).", "LDA single points in our DFT code, with a search for lower electronic states (96 atoms): 56 s on 16 vCPUs (Intel Xeon).", "HSE06 single points in our DFT code, with a search for lower electronic states (96 atoms): 1,582 s on 16 vCPUs (AMD EPYC).", "r²SCAN+rVV10 single points in our DFT code, with a search for lower electronic states and Berry phases (96 atoms): 193 s on 16 vCPUs (AMD EPYC).", "r²SCAN single points in our DFT code, with a search for lower electronic states and Berry phases (96 atoms): 450 s on 16 vCPUs (Intel Xeon).", "PBEsol single points in our DFT code, with a search for lower electronic states and Berry phases (96 atoms): 147 s on 16 vCPUs (Intel Xeon).", "LDA single points in our DFT code, with a search for lower electronic states and Berry phases (96 atoms): 99 s on 16 vCPUs (Intel Xeon 6975P-C)."]}